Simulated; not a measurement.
{"material": "amorphous SiO₂/largely crystalline HfO₂ with an oxide layer of 50% Li and 50% P", "family": "dipole layers between amorphous silica and largely crystalline hafnia", "design": {"dopant": "Li", "codopant": "P", "share": 50}, "added_cations_1e14_per_cm2": {"Li": 3.63, "P": 3.63}, "method": "Learned potentials made this structure. NEP89 quenched the two films, and PET-MAD relaxed them, and then, with every mass set to 25 u, melted the middle of the stack at 5000 K, held it at 3200 K for 4.5 ps, cooled it to 1400 K in 9 ps and then to 100 K, and relaxed it. r²SCAN at 500 eV (PAW, Γ point, dipole correction) then relaxed it for up to 12 steps, towards 0.12 eV/Å. Atoms tagged 0 stayed where the potentials put them, and those tagged 2 moved as one body. The undoped stacks' and crystalline oxides' values were calculated beforehand in the DFT code, with the same PAW files. A threshold shift is the vacuum step of a blank, which is the same stack with a layer of HfO₂, less this stack's. In trials with P alone, no chain of bonds joined the silica to the hafnia in 3 of 16 cells. The shift of such a cell is that of two separate faces with the oxide between them, and not of a bonded gate stack.", "check_against_measurements": "This method missed its check: for six elements, differences between mean shifts were 0.32 V off, where 0.25 was allowed and predicting no change gives 0.44. That supports a large change's direction, and not its size. The other quantities are unchecked. No measured shift was compared for Li. No measured shift was compared for P.", "limits": "There is no silicon channel, gate metal or fixed charge, and the layer was put at the interface by hand. The potentials have no explicit long-range electrostatics. PET-MAD's energies favour large dipoles more than r²SCAN's do, so it probably exaggerates differences between layers. The slab's free faces can set its gap. The melt's height is fixed by an assumed volume for each oxide, which the added thickness mostly repeats.", "note": "This is one small glass. Its step scatters from glass to glass by 0.6 to 1.2 V, depending on the layer, so only the mean of many is a prediction. A state's shares are as the DFT code divides it among the atoms, and another division would give other shares.", "zero_of_the_shifts": "The blank only adds HfO₂ to HfO₂, which should shift nothing, yet its vacuum step lies 0.26 ± 0.05 V from that of the stack with no layer, for an unknown cause. So the zero of these shifts is unsure by about that much, and those from the blank were mostly more negative than the measured ones.", "threshold_shift_of_all_cells_V": {"mean": -0.717, "standard_error": 0.1, "cells": 127, "mean_from_the_stack_with_no_layer": -0.445}, "r2SCAN": {"vacuum_step_hafnia_less_silica_eV": -1.397, "slab_gap_eV": 3.828, "highest_filled_state_shares": {"Si": 0.04, "O": 0.93, "Hf": 0.0, "Li": 0.02, "P": 0.0}, "lowest_empty_state_shares": {"Si": 0.0, "O": 0.39, "Hf": 0.61, "Li": 0.0, "P": 0.0}, "threshold_shift_V": -0.076, "largest_force_left_eV_per_angstrom": 0.076, "dopants": {"Li": {"effective_coordination_number": 2.34, "oxygen_bond_angstrom": 1.912, "share_of_its_oxygens_on_Si": 0.33, "share_of_its_oxygens_on_Hf": 0.56}, "P": {"effective_coordination_number": 3.93, "oxygen_bond_angstrom": 1.534, "share_of_its_oxygens_on_Si": 0.19, "share_of_its_oxygens_on_Hf": 0.69}}, "Si_O_Si_bridges": 45, "oxygens_on_one_Si": 6, "O_O_bonds": 0}, "structure_from_the_learned_potentials": {"cell_angstrom": [10.5, 10.5, 29.0], "elements": "Si Si O O O O O Si O O Si O O O Si O O O Si O O Si Si O O O O Si O O O O Si O Si O Si O Si O O O O O Si O Si Si Si O O Si Si O O O O O O Si O O O O O Si O Si Si O Si O O O O Hf O Hf Hf Hf O O O O O O Hf Hf Hf O O O Hf Hf Hf O O O O O Hf O O O O Hf Hf O O Hf O Hf O O O Hf Hf O O O Hf Hf O O Hf O Hf Hf O Hf O Hf O O O O O O O O O O O O Li O O O P O Li O O O O O P P Li O Li P O O", "tags": "00011101010000001100100100011011000111101101111110000000010110110001011022212212211211211212211211212222111122221212121212111122212211111111222211111111111111111111", "positions_angstrom": [[7.484, 8.54, 6.241], [7.099, 0.85, 6.23], [1.597, 6.34, 5.899], [5.272, 9.858, 11.549], [3.967, 6.051, 11.749], [8.046, 9.912, 11.441], [4.735, 9.194, 8.908], [9.759, 6.912, 11.298], [6.748, 2.186, 5.364], [0.013, 0.476, 11.06], [2.865, 2.581, 6.366], [6.34, 3.605, 7.474], [8.898, 7.745, 6.288], [1.711, 3.65, 5.93], [1.023, 4.974, 6.541], [5.766, 0.5, 7.13], [1.823, 4.707, 12.048], [7.895, 4.44, 12.205], [5.43, 6.338, 6.005], [4.28, 2.982, 5.726], [6.589, 1.623, 11.993], [6.027, 9.98, 8.38], [9.657, 0.68, 8.06], [9.715, 2.854, 11.378], [5.428, 6.012, 7.62], [2.886, 7.628, 7.856], [1.308, 4.886, 8.143], [2.886, 5.173, 10.939], [2.171, 6.291, 9.993], [9.919, 5.189, 6.349], [6.624, 0.371, 9.566], [10.332, 4.287, 13.514], [6.574, 5.019, 8.257], [10.076, 2.051, 8.854], [5.82, 3.424, 5.933], [1.593, 2.493, 10.279], [6.627, 0.278, 11.204], [1.961, 3.668, 18.0], [0.921, 5.438, 13.185], [6.456, 7.503, 5.575], [3.765, 1.177, 10.29], [10.268, 5.644, 10.391], [7.07, 8.876, 7.789], [10.46, 6.683, 12.729], [7.174, 5.59, 11.316], [6.556, 5.02, 9.914], [9.167, 3.557, 12.68], [3.674, 10.287, 11.244], [9.448, 9.808, 10.654], [3.097, 2.569, 7.966], [2.08, 8.963, 5.77], [1.762, 10.338, 6.6], [2.645, 7.499, 6.251], [8.332, 1.097, 7.25], [2.472, 10.2, 8.044], [7.482, 9.965, 5.43], [10.321, 6.966, 8.3], [2.814, 9.139, 10.362], [4.007, 6.961, 5.562], [0.793, 5.99, 9.186], [2.915, 1.353, 17.4], [2.395, 1.121, 5.846], [9.329, 9.964, 9.05], [3.613, 3.94, 10.174], [0.201, 0.15, 6.93], [9.241, 6.435, 7.178], [7.943, 5.784, 7.87], [0.109, 1.959, 10.4], [3.154, 8.936, 8.778], [10.196, 8.401, 10.904], [3.062, 2.48, 9.613], [5.884, 4.93, 5.277], [5.49, 4.136, 21.706], [5.492, 7.637, 21.7], [8.017, 0.643, 21.9], [7.799, 7.716, 19.381], [8.014, 7.641, 21.897], [4.233, 0.636, 23.284], [5.225, 4.83, 16.004], [9.483, 4.139, 23.296], [2.763, 7.633, 21.891], [4.017, 9.654, 18.896], [1.397, 5.816, 20.064], [0.242, 0.649, 21.702], [3.848, 6.11, 16.718], [9.43, 8.962, 19.58], [4.234, 4.134, 23.289], [5.457, 0.381, 19.522], [0.581, 7.649, 19.584], [5.523, 2.388, 23.663], [9.447, 3.939, 18.353], [0.239, 4.137, 21.712], [9.483, 7.64, 23.284], [7.578, 2.462, 18.263], [0.599, 4.032, 19.49], [3.084, 2.382, 23.718], [3.796, 8.568, 16.516], [6.373, 4.241, 17.765], [0.275, 9.391, 23.646], [6.53, 3.342, 15.031], [1.651, 9.387, 22.179], [0.241, 7.635, 21.702], [2.767, 0.64, 21.893], [3.084, 9.384, 23.704], [4.117, 2.84, 19.024], [0.01, 0.366, 19.622], [4.115, 7.618, 18.303], [4.41, 7.516, 13.752], [8.333, 5.895, 23.717], [9.486, 0.641, 23.287], [5.494, 0.647, 21.704], [1.647, 2.387, 22.192], [8.167, 6.833, 11.107], [5.522, 9.388, 23.651], [1.094, 2.216, 20.05], [6.899, 5.889, 22.189], [5.459, 4.487, 19.611], [8.014, 4.14, 21.909], [6.916, 5.948, 20.05], [3.084, 5.89, 23.715], [2.212, 7.151, 15.91], [6.902, 9.391, 22.188], [8.928, 1.225, 18.883], [9.464, 6.453, 19.109], [2.387, 9.9, 17.248], [6.611, 2.529, 20.051], [4.232, 7.634, 23.279], [1.647, 5.884, 22.191], [8.336, 9.39, 23.715], [9.335, 5.631, 17.185], [0.273, 5.891, 23.663], [6.899, 2.391, 22.194], [0.558, 6.196, 16.708], [8.338, 2.046, 16.28], [6.744, 9.423, 20.031], [0.547, 10.49, 17.74], [1.585, 9.057, 15.54], [4.221, 5.937, 19.381], [1.446, 9.424, 20.128], [6.864, 8.987, 15.665], [8.335, 2.389, 23.723], [5.523, 5.888, 23.656], [0.275, 2.386, 23.666], [2.763, 4.136, 21.906], [9.38, 0.471, 16.94], [8.318, 7.485, 17.165], [6.193, 6.28, 12.421], [6.522, 6.432, 15.833], [8.03, 3.108, 15.236], [3.063, 10.343, 12.703], [4.702, 9.358, 13.468], [4.715, 5.012, 13.97], [1.87, 6.021, 14.318], [6.163, 7.837, 17.912], [2.014, 7.893, 18.096], [3.961, 3.367, 16.543], [4.773, 6.256, 13.061], [6.901, 7.773, 16.475], [1.778, 9.71, 13.751], [8.675, 4.436, 15.651], [6.086, 2.832, 13.14], [3.216, 2.81, 17.758], [6.281, 1.021, 17.91], [8.586, 2.578, 13.878]]}, "structure_after_r2SCAN": {"cell_angstrom": [10.5, 10.5, 29.0], "elements": "Si Si O O O O O Si O O Si O O O Si O O O Si O O Si Si O O O O Si O O O O Si O Si O Si O Si O O O O O Si O Si Si Si O O Si Si O O O O O O Si O O O O O Si O Si Si O Si O O O O Hf O Hf Hf Hf O O O O O O Hf Hf Hf O O O Hf Hf Hf O O O O O Hf O O O O Hf Hf O O Hf O Hf O O O Hf Hf O O O Hf Hf O O Hf O Hf Hf O Hf O Hf O O O O O O O O O O O O Li O O O P O Li O O O O O P P Li O Li P O O", "tags": "00011101010000001100100100011011000111101101111110000000010110110001011022212212211211211212211211212222111122221212121212111122212211111111222211111111111111111111", "positions_angstrom": [[7.484, 8.54, 6.241], [7.099, 0.85, 6.23], [1.597, 6.34, 5.899], [5.264, 9.839, 11.535], [3.886, 6.031, 11.738], [8.03, 9.939, 11.447], [4.735, 9.194, 8.908], [9.698, 6.864, 11.302], [6.748, 2.186, 5.364], [0.02, 0.446, 11.054], [2.865, 2.581, 6.366], [6.34, 3.605, 7.474], [8.898, 7.745, 6.288], [1.711, 3.65, 5.93], [1.023, 4.974, 6.541], [5.766, 0.5, 7.13], [1.743, 4.626, 12.015], [7.811, 4.374, 12.198], [5.43, 6.338, 6.005], [4.28, 2.982, 5.726], [6.524, 1.638, 11.953], [6.027, 9.98, 8.38], [9.657, 0.68, 8.06], [9.628, 2.798, 11.337], [5.428, 6.012, 7.62], [2.886, 7.628, 7.856], [1.308, 4.886, 8.143], [2.817, 5.141, 10.936], [2.112, 6.282, 10.015], [9.919, 5.189, 6.349], [6.62, 0.374, 9.56], [10.22, 4.139, 13.497], [6.574, 5.019, 8.257], [10.076, 2.051, 8.854], [5.82, 3.424, 5.933], [1.574, 2.476, 10.286], [6.603, 0.28, 11.194], [1.673, 3.393, 17.93], [0.808, 5.285, 13.165], [6.456, 7.503, 5.575], [3.738, 1.161, 10.304], [10.198, 5.616, 10.36], [7.07, 8.876, 7.789], [10.386, 6.566, 12.726], [7.114, 5.546, 11.325], [6.522, 5.001, 9.905], [9.039, 3.435, 12.658], [3.66, 10.265, 11.251], [9.432, 9.793, 10.66], [3.097, 2.569, 7.966], [2.08, 8.963, 5.77], [1.762, 10.338, 6.6], [2.645, 7.499, 6.251], [8.332, 1.097, 7.25], [2.472, 10.2, 8.044], [7.482, 9.965, 5.43], [10.321, 6.966, 8.3], [2.808, 9.125, 10.36], [4.007, 6.961, 5.562], [0.756, 5.971, 9.188], [2.621, 1.111, 17.267], [2.395, 1.121, 5.846], [9.332, 9.96, 9.054], [3.581, 3.925, 10.178], [0.201, 0.15, 6.93], [9.241, 6.435, 7.178], [7.943, 5.784, 7.87], [0.092, 1.935, 10.401], [3.154, 8.936, 8.778], [10.133, 8.365, 10.944], [3.042, 2.464, 9.613], [5.884, 4.93, 5.277], [5.138, 3.842, 21.65], [5.14, 7.342, 21.643], [7.666, 0.349, 21.844], [7.488, 7.451, 19.363], [7.663, 7.347, 21.841], [3.882, 0.342, 23.227], [4.975, 4.599, 15.949], [9.131, 3.844, 23.239], [2.412, 7.339, 21.834], [3.703, 9.412, 18.869], [1.056, 5.531, 20.01], [-0.109, 0.355, 21.646], [3.617, 5.864, 16.699], [9.106, 8.702, 19.563], [3.883, 3.84, 23.233], [5.153, 0.139, 19.471], [0.252, 7.357, 19.519], [5.172, 2.094, 23.607], [9.147, 3.687, 18.282], [-0.113, 3.842, 21.656], [9.132, 7.345, 23.228], [7.255, 2.159, 18.158], [0.294, 3.744, 19.408], [2.732, 2.088, 23.662], [3.534, 8.286, 16.535], [6.087, 3.965, 17.699], [-0.077, 9.097, 23.59], [6.296, 3.138, 14.9], [1.3, 9.093, 22.123], [-0.111, 7.341, 21.646], [2.416, 0.345, 21.837], [2.733, 9.09, 23.648], [3.828, 2.544, 18.931], [-0.318, 0.075, 19.565], [3.842, 7.342, 18.31], [4.343, 7.438, 13.754], [7.982, 5.6, 23.661], [9.135, 0.346, 23.231], [5.142, 0.352, 21.648], [1.296, 2.092, 22.136], [8.104, 6.795, 11.142], [5.171, 9.093, 23.595], [0.759, 1.932, 19.995], [6.548, 5.595, 22.132], [5.162, 4.199, 19.549], [7.663, 3.846, 21.853], [6.583, 5.662, 20.0], [2.733, 5.595, 23.659], [1.941, 6.911, 15.953], [6.55, 9.097, 22.131], [8.646, 0.954, 18.737], [9.113, 6.18, 19.089], [2.144, 9.649, 17.239], [6.304, 2.211, 19.977], [3.88, 7.34, 23.222], [1.295, 5.59, 22.135], [7.984, 9.096, 23.659], [8.998, 5.397, 17.139], [-0.078, 5.597, 23.607], [6.548, 2.096, 22.138], [0.235, 5.96, 16.734], [8.037, 1.814, 16.174], [6.405, 9.154, 19.988], [0.285, 10.198, 17.71], [1.372, 8.808, 15.508], [3.895, 5.608, 19.326], [1.116, 9.127, 20.077], [6.557, 8.741, 15.631], [7.984, 2.095, 23.666], [5.171, 5.594, 23.599], [-0.076, 2.092, 23.61], [2.412, 3.841, 21.85], [9.189, 0.307, 16.851], [8.052, 7.307, 17.154], [6.116, 6.194, 12.435], [6.321, 6.17, 15.845], [7.787, 2.897, 15.134], [3.069, 10.284, 12.723], [4.691, 9.268, 13.456], [4.569, 4.904, 13.906], [1.73, 5.79, 14.351], [5.877, 7.578, 17.886], [1.751, 7.607, 18.09], [3.687, 3.138, 16.462], [4.689, 6.184, 13.053], [6.635, 7.543, 16.459], [1.777, 9.516, 13.736], [8.424, 4.214, 15.583], [5.795, 2.816, 13.02], [2.934, 2.554, 17.659], [5.974, 0.715, 17.831], [8.444, 2.414, 13.81]]}, "run_times": ["melt and quench of 2 cells with the learned potential PET-MAD, 64 runs (164 atoms): 2,331 to 5,961 s each on 4 vCPUs (AMD EPYC, Intel Xeon).", "r²SCAN relaxation, 128 runs (164 atoms): 110 to 1,378 s each on 16 vCPUs (AMD EPYC, Intel Xeon).", "HSE06 single point, 4 runs (164 atoms): 411 to 694 s each on 16 vCPUs (AMD EPYC, Intel Xeon)."]}